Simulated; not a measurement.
{"material": "amorphous Al₃O₃N", "defect": "Eu in place of Al", "method": "These results are calculated by density functional theory, in the hybrid HSE06 unless a key names another functional. The film is modelled by 6 periodic cells, with no surface, which were chosen from 12 for a low energy and a wide gap. First the learned potential PET-MAD-S 1.6 quenched them from the melt at about 60 K/ps, with springs to keep hot anions from pairing. r²SCAN then aged each by keeping whichever of over 100 local disturbances lowered it, and r²SCAN+rVV10 relaxed it to zero stress. Plain r²SCAN then relaxed its atoms once more. Each site is a random Al atom of a cell. The film only relaxes about the defect, and isn't melted or annealed with it, so an impurity that was there during growth may be bonded otherwise. Our plane-wave PAW DFT code relaxed each charge at fixed volume and spin, first in r²SCAN (500 eV) from distorted starts and from the neighbouring charges' structures, and then in HSE06 (450 eV) from the best of those, at the k-point (¼, ¼, ¼), with Γ too for the band edges. Spin–orbit coupling and zero-point motion are left out. Charged cells have Kumagai and Oba's correction, and vertical levels that of Gake et al., both in our own code, with the film's dielectric constants from perturbation theory in r²SCAN, at Γ in one to three of its cells.", "known_error": "In our tests, mostly on vacancies, H and main-group guests in oxides and nitrides, a site's thermodynamic level in HSE06 moved by 0.05 eV in VASP at the same structures (root mean square), by 0.2 in a cell four times as large, and by 0.2 with 60% more starts, which moved a mean of six sites by 0.1. Most hardly moved, and a few by 1 eV or more. Those starts moved HSE06's vertical levels by 0.4 eV, and formation energies in both HSE06 and r²SCAN by 0.2, apart from two sites in Si₃N₄. Where we compared them, HSE06's gaps of such cells lay from about 1.5 eV under measured ones (SiO₂ and AlN) to about 1 over (Nb₂O₅), so whether a level near an edge is in a real film's gap isn't settled.", "check_against_measurements": "We found no measured level of an identified defect in an amorphous nitride. In HSE06, eleven vertical levels in amorphous oxides were 0.9 eV from measured absorption, photoemission and detrapping energies (root mean square), which misses our bar of 0.6, though an absorption also has the attraction that these leave out. The error in a change was 1.2 eV, against 2.1 for predicting none. HSE06's thermodynamic levels in two silicate glasses failed against redox potentials in melts: under 80% of pairs were in order, and changes were worse than predicting none. A melt compensates each charge and these cells don't, and the errors follow the defect's charge, by about 1 eV for each unit.", "warnings": ["Where a relaxed state has an unpaired hole on the film's anions, its spin was only tried parallel to the 4f shell's."], "definitions": "A level is the Fermi level at which two relaxed charges are equal in energy, whatever barrier lies between them. A vertical level keeps the atoms of its first charge, and has no attraction between electron and hole. Each method's edges are its own highest filled and lowest empty levels of the same cell with nothing added. They can be tail states, and they and the film's own traps can lie on the miscoordinated atoms that a fast quench leaves. U is the level at which a charge gains an electron less that at which it loses one. It is given only at sites where every carrier is on or beside the defect, and the spin on the Eu changes in both steps with no bond between anions made or broken, so its mean needn't be the difference of the mean levels. A carrier counts as spread if under about half of it lies in a sphere of 15 atoms' volume. So small a cell can't hold a shallow, hydrogen-like state. A state with no unpaired electron is spin-restricted. Each method has its own state of each charge, which is the lowest that it found, except that one with a spread carrier has to be 0.7 eV lower to count, and one with a carrier trapped elsewhere 0.5 eV. Charges that weren't tried can be lower, as the film itself can trap further carriers. A bond is any contact within 0.45 Å of the covalent radii's sum that no third atom bridges at over 80°. Formation energies have the Fermi level at the method's own valence edge, and exchange atoms with distorted bcc Eu and fcc Al. They leave out what the glass itself gained, where undoing the defect shows a gain. If the Eu held all the change, its formal valence would be the charge plus 3.", "charges_tried": ["+1", "0", "−1"], "sites": 6, "levels": [{"charges": "+1/0", "above_valence_edge_in_hse06_ev": {"mean": 0.87, "standard_deviation": 0.39, "sites": 6}, "below_conduction_edge_in_hse06_ev": {"mean": 3.7, "standard_deviation": 0.44, "sites": 6}, "above_valence_edge_by_site_in_hse06_ev": [0.38, 1.27, 0.69, 1.34, 1.0, 0.55], "above_valence_edge_where_all_carriers_are_on_or_beside_the_defect_in_hse06_ev": {"mean": 0.78, "standard_deviation": 0.45, "sites": 3}, "above_valence_edge_in_r2scan_ev": {"mean": 0.3, "standard_deviation": 0.41, "sites": 6}, "notes_on_hse06": ["At 3 of the 6 sites the spin changes on the atoms beside the Eu, and hardly on the Eu itself.", "At 3 of the 6 sites a carrier lies mainly on the film's atoms beyond the defect's first neighbours at charge +1, in a trap that the film has anyway or that the defect made."]}, {"charges": "0/−1", "above_valence_edge_in_hse06_ev": {"mean": 2.95, "standard_deviation": 0.49, "sites": 6}, "below_conduction_edge_in_hse06_ev": {"mean": 1.62, "standard_deviation": 0.21, "sites": 6}, "above_valence_edge_by_site_in_hse06_ev": [2.92, 3.44, 3.28, 3.18, 2.82, 2.07], "above_valence_edge_in_r2scan_ev": {"mean": 2.25, "standard_deviation": 0.43, "sites": 6}}], "vertical_levels": [{"from_charge": "+1", "to_charge": "0", "above_valence_edge_in_hse06_ev": {"mean": 2.1, "standard_deviation": 0.75, "sites": 3}, "below_conduction_edge_in_hse06_ev": {"mean": 2.68, "standard_deviation": 0.69, "sites": 3}, "above_valence_edge_by_site_in_hse06_ev": [1.3, 2.78, 2.22, null, null, null], "notes_on_hse06": ["At 3 of the 6 sites there is no value, as a carrier lay away from the defect, the orbital nearest the gap wasn't the defect's, the changed state wasn't found on it, or a calculation failed. The mean leaves such sites out."]}, {"from_charge": "0", "to_charge": "+1", "above_valence_edge_in_hse06_ev": {"mean": -0.29, "standard_deviation": 0.22, "sites": 4}, "below_conduction_edge_in_hse06_ev": {"mean": 4.93, "standard_deviation": 0.17, "sites": 4}, "above_valence_edge_by_site_in_hse06_ev": [-0.48, -0.04, null, -0.18, -0.46, null], "notes_on_hse06": ["At 4 of the 6 sites it lies within the valence band.", "At 2 of the 6 sites there is no value, as a carrier lay away from the defect, the orbital nearest the gap wasn't the defect's, the changed state wasn't found on it, or a calculation failed. The mean leaves such sites out."]}, {"from_charge": "0", "to_charge": "−1", "above_valence_edge_in_hse06_ev": {"mean": 4.07, "standard_deviation": 0.52, "sites": 6}, "below_conduction_edge_in_hse06_ev": {"mean": 0.5, "standard_deviation": 0.29, "sites": 6}, "above_valence_edge_by_site_in_hse06_ev": [4.0, 4.73, 4.25, 4.34, 3.91, 3.18]}, {"from_charge": "−1", "to_charge": "0", "above_valence_edge_in_hse06_ev": {"mean": 1.84, "standard_deviation": 0.46, "sites": 6}, "below_conduction_edge_in_hse06_ev": {"mean": 2.73, "standard_deviation": 0.16, "sites": 6}, "above_valence_edge_by_site_in_hse06_ev": [1.84, 2.25, 2.27, 1.96, 1.72, 1.0]}], "states_in_hse06": [{"charge": "+1", "sites_by_where_its_carriers_lie": {"on or beside the defect": 3, "some trapped elsewhere in the film": 3}, "sites_where_it_is_the_lowest_of_the_charges_tried_somewhere_in_the_gap": 6, "sites_by_unpaired_electrons": {"7": 6}, "sites_by_element_with_most_spin": {"Eu": 6}, "the_guests_spin_and_bonds_are_of": "the 3 of these sites with no carrier elsewhere", "spin_on_the_added_Eu_where_the_state_has_unpaired_electrons": {"mean": 6.1, "standard_deviation": 0.06, "sites": 3}, "bonds_of_the_added_Eu": {"O": {"mean_number": 4.3, "mean_length_angstrom": 2.42}, "N": {"mean_number": 2.7, "mean_length_angstrom": 2.47}}, "formation_energy_in_r2scan_ev": {"mean": 1.65, "standard_deviation": 0.35, "sites": 6}}, {"charge": "0", "sites_by_where_its_carriers_lie": {"on or beside the defect": 6}, "sites_where_it_is_the_lowest_of_the_charges_tried_somewhere_in_the_gap": 6, "sites_by_unpaired_electrons": {"6": 6}, "sites_by_element_with_most_spin": {"Eu": 6}, "spin_on_the_added_Eu_where_the_state_has_unpaired_electrons": {"mean": 6.05, "standard_deviation": 0.06, "sites": 6}, "bonds_of_the_added_Eu": {"O": {"mean_number": 4.7, "mean_length_angstrom": 2.49}, "N": {"mean_number": 2.5, "mean_length_angstrom": 2.5}}, "formation_energy_in_r2scan_ev": {"mean": 1.95, "standard_deviation": 0.35, "sites": 6}}, {"charge": "−1", "sites_by_where_its_carriers_lie": {"on or beside the defect": 6}, "sites_where_it_is_the_lowest_of_the_charges_tried_somewhere_in_the_gap": 6, "sites_by_unpaired_electrons": {"7": 6}, "sites_by_element_with_most_spin": {"Eu": 6}, "spin_on_the_added_Eu_where_the_state_has_unpaired_electrons": {"mean": 6.9, "standard_deviation": 0.01, "sites": 6}, "bonds_of_the_added_Eu": {"O": {"mean_number": 4.7, "mean_length_angstrom": 2.59}, "N": {"mean_number": 2.5, "mean_length_angstrom": 2.59}}, "formation_energy_in_r2scan_ev": {"mean": 4.2, "standard_deviation": 0.7, "sites": 6}}], "film": {"cells": 6, "atoms_in_a_cell": {"Al": 48, "N": 16, "O": 48}, "atoms_of_all_its_cells_by_number_of_bonds_in_r2scan": {"Al": {"4": 186, "5": 93, "6": 9}, "N": {"3": 4, "4": 92}, "O": {"2": 8, "3": 255, "4": 25}}, "density_in_r2scan_rvv10_g_per_cm3": 3.16, "static_dielectric_constant_in_r2scan": 9.03, "electronic_dielectric_constant_in_r2scan": 3.19, "gap_in_hse06_ev": 4.57, "gap_in_r2scan_ev": 3.68, "cells_found_to_trap_one_hole_stably_with_nothing_added_in_hse06": "6 of 6", "level_of_that_hole_above_valence_edge_in_hse06_ev": {"mean": 0.97, "standard_deviation": 0.38, "sites": 6}, "cells_found_to_trap_one_electron_stably_with_nothing_added_in_hse06": "0 of 6"}, "run_times": ["a batch of r²SCAN relaxations in our DFT code, 73 runs (112 atoms): 11 to 739 s each on 16 vCPUs (AMD EPYC, Intel Xeon).", "a batch of r²SCAN single points in our DFT code, 6 runs (112 atoms): 9 to 14 s each on 16 vCPUs (AMD EPYC).", "a batch of HSE06 relaxations in our DFT code, 30 runs (112 atoms): 53 to 1,789 s each on 16 vCPUs (AMD EPYC).", "a batch of HSE06 single points in our DFT code, 12 runs (112 atoms): 21 to 585 s each on 16 vCPUs (AMD EPYC)."]}